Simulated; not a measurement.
{"formula": "ZrN", "space_group": "Fm-3m", "property": "relaxed structure and ground state", "method": {"name": "LAK", "program": "VASP 6.6.1", "in_general": "The crystal is relaxed with density functional theory in VASP, a plane-wave PAW code, using LAK, a meta-GGA functional, with spin. DFT starts from a learned potential's guess (PET-MAD or PET-OMat) where that lies near the starting structure, and from the starting structure too where the guess goes far. A few collinear magnetic orders are tried wherever a moment survives, and the relaxation keeps the starting symmetry unless such an order lowers it. All this is at 0 K, for perfectly ordered crystals, without zero-point energy, spin–orbit coupling, a Hubbard U or long-range dispersion forces. VASP gives the energies, forces and stresses, and our own optimiser moves the atoms and the cell, with the stress corrected for the finite cutoff."}, "structure": {"cell": {"a": 4.627}, "sites": [["Zr", "4a", 0, 0, 0], ["N", "4b", 0.5, 0.5, 0.5]], "relaxed_in": "LAK", "starting_structure": "a measured one from the Crystallography Open Database", "before_relaxation": {"space_group": "Fm-3m", "cell": {"a": 4.578}, "sites": [["Zr", "4a", 0, 0, 0], ["N", "4b", 0.5, 0.5, 0.5]]}}, "values": {"volume_Å3_per_atom": 12.38, "density_g_per_cm3": 7.06, "formation_energy_eV_per_atom": -1.785, "band_gap_eV": 0.0, "magnetic_order": "none"}, "measured": ["Measured at an unlisted temperature: a = 4.578 Å (Monatshefte für Chemie 106, 1137, 1975; COD 1538058). The relaxed volume is 3.2% larger."], "notes_on_the_results": {"notes": ["Relaxed ZrN: space group Fm-3m, 2 atoms in the primitive cell, 12.38 Å³ per atom, 7.06 g/cm³", "Neighbours: Zr has 6 N at 2.31 Å and 12 Zr at 3.27 Å [ZrN₆ octahedron]. N has 6 Zr at 2.31 Å.", "Formation energy: −1.785 eV per atom, from hcp Zr (space group P6_3/mmc) and N₂ molecules.", "Magnetism: no moments. No lower state came from starting with parallel spins.", "Band gap (LAK): none, so it is a metal. The density of states at the Fermi level, averaged over about 0.1 eV, is 0.34 per eV per atom."]}, "run_times": {"this_calculation": ["VASP, LAK single point, 3 runs (2 atoms, light settings): from 14 s (12×12×12 k-mesh) to 25 s (12×12×12 k-mesh, spin-polarised) on 4 vCPUs (AMD EPYC), summing to 56 s.", "The learned potential PET-OMat, finite-difference Hessian to precondition DFT's relaxation, 2 runs (2 atoms): 9 s each on 4 vCPUs (Intel Xeon).", "VASP, LAK relaxation, 2 runs (2 atoms, 3 steps): 35 s (12×12×12 k-mesh) and 55 s (16×16×16 k-mesh) on 4 vCPUs (AMD EPYC).", "VASP, LAK single point with band energies (2 atoms, 12×12×12 k-mesh, bands at 145 k-points): 33 s on 4 vCPUs (AMD EPYC).", "Together these used 13 vCPU-minutes."]}}